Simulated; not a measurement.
{"formula": "EuDyCuS3", "space_group": "Pnma", "property": "magnetic ground state among collinear orders", "method": {"name": "r²SCAN", "program": "our DFT code", "known_error": "On compounds whose moments are Eu's in our tests, it told rightly whether a magnet has a net moment or is an antiferromagnet in 40 of 65, gave a net moment to 25 of the 51 antiferromagnets, and gave moments to all 6 that have no magnetic order. Its competing phases and elements may have used one too. Put on one zero, their energies agreed within 0.13 meV per atom in nine of ten, but about one magnetic run in fifty ended in another state."}, "notes": ["The moments are spins alone, and a site's is that within a sphere whose radius is about 0.4 of its atom's shortest bond.", "Dy is calculated as trivalent, with its 4f electrons held in the core, so their moment and levels are left out. Its PAW file is pslibrary's, regenerated with an added f projector that was set by agreement with VASP.", "r²SCAN can make the volume of a compound of divalent Eu 5% too small.", "r²SCAN puts europium's filled 4f states too high, so the real gap may be much wider than r²SCAN's."], "caution": "Some of these results are doubtful; see the notes after them.", "structure": {"cell": {"a": 10.229, "b": 3.897, "c": 12.779}, "sites": [["Eu", "4c", 0.2202, 0.25, 0.0005], ["Dy", "4c", 0.4802, 0.25, 0.7596], ["Cu", "4c", 0.2684, 0.25, 0.275], ["S", "4c", 0.0975, 0.25, 0.3933], ["S", "4c", 0.2351, 0.25, 0.6708], ["S", "4c", 0.4511, 0.25, 0.3826]], "relaxed_in": "r²SCAN", "starting_structure": "a calculated one from the Materials Project"}, "values": {"magnetic_order_without_the_4f_moments_of_Dy": "antiferromagnetic", "kind_of_order_is_decided_in_this_method": false, "net_moment_without_the_4f_moments_of_Dy_μB_per_formula_unit": 0.0, "site_moments_without_the_4f_moments_of_Dy_μB": {"Eu": [6.83, -6.83]}, "list_of_orders": [{"order": "the ground state's order (spins opposed in none of the Eu–Eu pairs at 3.90 Å, all at 4.91 Å, all at 6.05 Å and none at 6.71 Å)", "energy_meV_per_magnetic_atom": -0.2}, {"order": "spins opposed in none of the Eu–Eu pairs at 3.90 Å, none at 4.91 Å, none at 6.05 Å and half at 6.71 Å", "energy_meV_per_magnetic_atom": -0.1}, {"order": "parallel spins", "energy_meV_per_magnetic_atom": 0}, {"order": "spins opposed in none of the Eu–Eu pairs at 3.90 Å, none at 4.91 Å, all at 6.05 Å and half at 6.71 Å", "energy_meV_per_magnetic_atom": 0.0}, {"order": "spins opposed in all of the Eu–Eu pairs at 3.90 Å, half at 4.91 Å, half at 6.05 Å and half at 6.71 Å", "energy_meV_per_magnetic_atom": 6.6}]}, "ground_state": {"method": "r²SCAN", "program": "our DFT code", "energy_above_hull_meV_per_atom": 0}, "notes_on_the_results": {"notes": ["By their coarse meshes of k-points, the list's energies can be several meV off.", "The magnetic order is undecided, since the lowest states are too close to rank with confidence. One of them has a net moment of 7.0 μB per formula unit, and the values are for another. Spins are parallel out to 3.90 Å, and opposed in all of the Eu–Eu pairs at 4.91 Å and in all at 6.05 Å. The spins form alternating (102) layers, 2.7 Å apart.", "This is the lowest state found from 11 collinear starts. The list's distances and energies, per Eu, are from rougher runs with fewer k-points, on the structure relaxed from parallel spins. With the full k-points, and relaxed only where that promised a gain, this state lies 0.2 meV per Eu below parallel spins. Relaxing this order promised next to no gain, so its structure is the one to which the parallel start relaxed. The list leaves out further states, from +0.1 up."]}}